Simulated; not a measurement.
{"formula": "NaCd2InTe4", "space_group": "I-42m", "property": "refractive index and optical absorption", "method": {"name": "r²SCAN+rVV10 by independent particles, moved to HSE06's gap, without excitons, local fields, phonons or spin–orbit coupling", "program": "dft", "known_error": "In our tests on 54 crystals with direct gaps over 1.2 eV, it missed the refractive index measured below the gap by 3% on average, while Abbe numbers were about a quarter too high, and absorption near the edge was often only half the measured."}, "notes": ["If p, d or f levels of Te form a band edge, spin–orbit coupling mixes them, which can shrink the spread between polarisations.", "The onsets share the error of HSE06's gap. In our tests on 150 semiconductors to which it gave 1 to 4 eV, HSE06 missed the measured gap by 0.3 eV on average, and was up to about 1 eV too narrow in ionic ones.", "The remaining notes are on the crystal's structure and ground state.", "The gap in r²SCAN+rVV10 is typically 20 to 30% too narrow, by our tests.", "With spin–orbit coupling a gap in r²SCAN+rVV10 is usually too narrow, so it needn't be nearer the real one than the gap without."], "caution": "Some of these results are doubtful; see the notes after them.", "values": {"refractive_index_at_long_wavelengths": 2.57, "electronic_permittivity": 6.6, "refractive_index_at_589_nm": 2.96, "refractive_index_at_589_nm_by_polarisation": {"across c": 2.96, "along c": 2.95}, "birefringence_at_long_wavelengths": 0.001, "birefringence_at_589_nm": 0.016, "abbe_number": null, "onset_of_direct_absorption_at_1_per_μm_eV": 1.87, "onset_above_band_gap_eV": 0.11, "onset_of_direct_absorption_at_10_per_μm_eV": 2.75, "direct_absorption_at_589_nm_per_μm": 3.7, "efficiency_of_an_ideal_solar_cell_0.5_μm_thick_by_direct_absorption_percent": 24.5}, "structure": {"cell": {"a": 6.732, "c": 12.715}, "sites": [["Na", "2a", 0, 0, 0], ["Cd", "4d", 0, 0.5, 0.25], ["In", "2b", 0, 0, 0.5], ["Te", "8i", 0.238, 0.238, 0.3716]], "relaxed_in": "r²SCAN+rVV10", "starting_structure": "a calculated one, made by putting other elements into a structure from the Materials Project or the Crystallography Open Database and relaxing it with the learned potential PET-OMat"}, "ground_state": {"method": "r²SCAN+rVV10", "program": "dft", "energy_above_hull_meV_per_atom": 27, "magnetic_order": "none"}, "notes_on_the_results": {"notes": ["Every transition is moved up by 0.38 eV, which makes the least direct gap 1.76 eV, as in HSE06. That is also its band gap.", "The transition across r²SCAN+rVV10's least direct gap, at Γ, is allowed: its Kane energy 2|p|²/m is 3.15 eV, as a mean over polarisations (0.00 across c and 9.4 along c). Another strong transition lies only 0.12 eV higher, and isn't counted.", "Some polarisation reaches 1 per μm at 1.79 eV, and at 1.90 eV all of them do, a spread of 0.12 eV. By axis, it is first reached at 1.90 eV across c and 1.79 eV along c.", "Up to 9 eV, the mean ε₂, smoothed by 0.1 eV, has peaks of 8.0 at 3.7 eV, 9.8 at 5.0 eV and 7.9 at 6.5 eV.", "Light of 589 nm lies above the direct gap, so the index there is the real part of a complex one, which we haven't tested and which can change fast with the wavelength. The mean index rises by 0.1418 from 656 to 486 nm, for an Abbe number of 13.8, which doesn't count, since the crystal absorbs at or near those wavelengths.", "Sunlight (AM1.5G) offers 20.8 mA/cm² above the band gap of 1.76 eV, of which a film 500 nm thick on a mirror, with no reflection at its front, absorbs 18.3. With only the radiative loss of a perfect absorber with that gap, a film's efficiency would be 24.5%.", "Spin–orbit coupling, which is left out, narrows the least direct gap by 0.26 eV, and may move the onsets by as much. The absorption at 589 nm could then be much stronger."]}, "run_times": {"this_property": ["HSE06 single point with band energies (8 atoms, 75 k-points, bands at 1 k-point): 21 s on 16 vCPUs (Intel Xeon 6975P-C).", "r²SCAN+rVV10 single point with independent-particle optics (8 atoms, 75 k-points, 113 bands, k·p interpolation between the k-points): 40 s on 4 vCPUs (Intel Xeon).", "r²SCAN+rVV10 single point with independent-particle optics (8 atoms, 75 k-points, 1 k-point for the optics, 15 empty bands): 37 s on 4 vCPUs (Intel Xeon).", "Together these used 11 vCPU-minutes."]}}